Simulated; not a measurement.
{"formula": "SrLaPdPt", "space_group": "Amm2", "property": "optical response and colour of a metal", "method": {"name": "r²SCAN", "program": "dft", "known_error": "In our tests on 21 metals, its reflectance near 633 nm missed the measured one by 4 percentage points in the median, but by 19 to 28 in copper, TiN and AuAl₂, and in an earlier test by 38 in VN."}, "notes": ["The spectrum is that of independent particles, without local fields or spin–orbit coupling. The free electrons' damping isn't calculated, but taken as 0.1 eV. The transitions between bands are smeared by 0.1 eV, and their lifetimes, which would smooth peaks and dips, are left out.", "A reflectance is a flat surface's at normal incidence, and the colour is that of its mirror reflection in daylight. They and ε are means over polarisations. The film is free-standing and has that mean ε, and the sunlight is AM1.5G. The sphere is far smaller than the wavelength, and a value for a range is a mean over photon energy. The dip is the lowest clear local minimum from 390 to 750 nm, and its place is only rough.", "r²SCAN misplaces the f levels of La, so the transitions from or to them are unreliable.", "The lowest plasmon is taken as the first energy at which ε₁ rises through zero with an ε₂ under 2, or under 5 if that zero is sharp. The strongest peak of energy loss can lie far higher. Over 8 eV ε₁ often grazes zero, so the plasmon can be many eV wide, and another zero could have counted. Its energy hasn't been tested against measurement."], "values": {"unscreened_plasma_energy_of_free_electrons_eV": 3.9, "least_unscreened_plasma_energy_over_polarisations_eV": 3.46, "polarisation_of_plasmon_and_onset": "along a", "lowest_plasmon_eV": 10.14, "interband_onset_eV": null, "reflectance_percent": {"450 nm": 48, "550 nm": 41, "633 nm": 46, "650 nm": 47}, "permittivity_at_633_nm": {"ε1": 0.3, "ε2": 13}, "dip_in_reflectance": {"wavelength_nm": 570, "reflectance_percent": 41}, "interband_ε2": {"0.5 eV": 40, "0.75 eV": 23, "1 eV": 12, "1.25 eV": 15, "1.5 eV": 20, "2 eV": 12, "3 eV": 11, "5 eV": 6.1}, "colour_CIELAB": {"L*": 71, "a*": 4, "b*": -5, "C*": 6}, "sunlight_absorbed_by_an_opaque_piece_percent": 50, "daylight_through_a_10_nm_film_percent": 35, "width_of_hyperbolic_range_eV": 0.0, "absorption_of_a_small_sphere_in_water_um2_per_um3": {"400 to 700 nm": 17, "700 to 1350 nm": 7.7}, "mean_interband_ε2_from_800_to_2500_nm": 20}, "structure": {"cell": {"a": 4.455, "b": 4.068, "c": 11.513}, "sites": [["Sr", "2a", 0, 0, 0], ["La", "2b", 0.5, 0, 0.2722], ["Pd", "2b", 0.5, 0, 0.5661], ["Pt", "2a", 0, 0, 0.7265]], "relaxed_in": "r²SCAN", "starting_structure": "a calculated one from the Alexandria database"}, "ground_state": {"method": "r²SCAN", "program": "dft", "energy_above_hull_meV_per_atom": 18, "magnetic_order": "none"}, "notes_on_the_results": {"notes": ["The free electrons' plasma energy is 3.90 eV (4.1 along a, 4.1 along b and 3.5 along c). The plasmon is given for light polarised along a, where the crystal conducts best. That polarisation's ε₁ first rises through zero at 1.06 eV, but with an ε₂ of 20 that is too damped to count as a plasmon. The lowest zero that is sharp, or has little loss, is the plasmon at 10.14 eV.", "Up to 8 eV, the mean ε₂ of the transitions between bands has local peaks of 40 at 0.5 eV, 20 at 1.5 eV and 14 at 2.7 eV. For light polarised along a, the ε₂ of the transitions between bands is already over 1 at 0.3 eV, the lowest energy that is looked at, so no onset is given. A clear window, in which it stays under 1 just above the plasmon, is looked for only where the plasmon lies under 5 eV.", "At 633 nm, by axis, ε is −0.78 + 17i along a, 0.53 + 11i along b and 1.1 + 12i along c. Depending on the polarisation, it reflects 52% along a, 43% along b and 44% along c, a contrast of 9 points.", "Between 0.5 and 5 eV, a small sphere of it in water absorbs with its most prominent peak at 1.05 eV, where its cross-section for each volume is 9.3 μm² per μm³ and ε is −3.0 + 7.6i for the polarisation that absorbs most. By 5 eV that cross-section has risen further, to 86. The sphere's plasmon needs ε₁ near −3.5 and a small ε₂.", "From 1.50 eV to 4.01 eV, ε₁ is negative for one polarisation and positive for another, and that is the widest of several such stretches. But to count as hyperbolic it has to be larger in size than ε₂ in both, and no such range is 0.05 eV wide. Within that stretch it comes nearest at 3.65 eV, where ε is 1.5 + 7.7i along a, 1.6 + 9.8i along b and −1.8 + 9.2i along c."]}, "run_times": {"this_property": ["r²SCAN single point with independent-particle optics (4 atoms, 576 k-points, 87 bands, k·p interpolation between the k-points): 81 s on 4 vCPUs (AMD EPYC)."]}}